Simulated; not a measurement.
{"formula": "KNaMg2Si4O10F2", "space_group": "C2/m", "property": "orbital make-up of the electronic states", "method": {"name": "r²SCAN, with Löwdin's projections of the states", "program": "our DFT code", "known_error": "In our tests on 61 crystals, our DFT code and VASP agreed within 0.05 eV on a centre and 1 point on a share nine times in ten, but another choice of orbitals often changes a share by 10 to 60% of itself, and typically moves a centre by 0.1 eV, or by 0.3 for an early metal's d and 0.7 for a metal's p."}, "notes": ["Our DFT code projects the states on free atoms' orbitals, made orthogonal by Löwdin's method, and our own script averages over energy, so counts and shares are approximate.", "A shell's centre is the mean energy of the middle 80% of its filled states, over all its element's atoms, and its marks are the means around their 10% and 90% points. Its count includes its share of the bonds, so a formally empty shell has one too.", "What a shell has below the lowest energy that is counted, as in the 2s bands of N, O and F, is left out, so its count can be short.", "Energies are from the valence-band top, and states are counted down to −12 eV, or −17 for K 3p. A shell may have gaps between its marks, so its centre is a mean and needn't be a level. Weight in a distant band can pull a mark far out, and the centre too.", "The shares of the highest filled and the lowest empty state are means over any states that are degenerate with them. Those within 0.3 eV can differ, since a flatter band nearby can outweigh that state.", "The remaining notes are on the crystal's structure and ground state.", "The gap in r²SCAN is typically 20 to 30% too narrow, by our tests."], "caution": "Some of these results are doubtful; see the notes after them.", "structure": {"cell": {"a": 5.291, "b": 9.079, "c": 10.238, "beta": 101.25}, "sites": [["K", "2a", 0, 0, 0], ["Na", "2d", 0, 0.5, 0.5], ["Mg", "4h", 0, 0.1659, 0.5], ["Si", "8j", 0.0816, 0.33, 0.2259], ["O", "4i", 0.447, 0, 0.8307], ["O", "8j", 0.1407, 0.3187, 0.3833], ["O", "8j", 0.1909, 0.2473, 0.8403], ["F", "4i", 0.0945, 0, 0.3913]], "relaxed_in": "r²SCAN", "starting_structure": "a calculated one from the Materials Project"}, "values": {"filled_shells": {"K 3p": {"electrons_per_atom": 6.0, "centre_eV": -11.19, "lower_mark_eV": -11.2, "upper_mark_eV": -11.2}, "Si 3p": {"electrons_per_atom": 0.9, "centre_eV": -4.28, "lower_mark_eV": -6.9, "upper_mark_eV": -1.8}, "O 2p": {"electrons_per_atom": 5.2, "centre_eV": -2.37, "lower_mark_eV": -5.9, "upper_mark_eV": -0.4}, "F 2p": {"electrons_per_atom": 5.8, "centre_eV": -1.89, "lower_mark_eV": -3.1, "upper_mark_eV": -0.9}}, "shares_within_0.3_eV_of_the_valence_band_top_percent": {"O 2p": 90, "F 2p": 7, "Si 3p": 2, "the rest": 2}, "shares_within_0.3_eV_of_the_conduction_band_bottom_percent": {"O 2p": 2, "Si 3p": 1, "the rest": 96}, "shares_of_the_highest_filled_state_percent": {"O 2p": 90, "F 2p": 6, "Si 3p": 2, "the rest": 2}, "shares_of_the_lowest_empty_state_percent": {"O 2p": 1, "Si 3p": 1, "the rest": 99}}, "ground_state": {"method": "r²SCAN", "program": "our DFT code", "energy_above_hull_meV_per_atom": 0, "magnetic_order": "none"}, "notes_on_the_results": {"notes": ["The highest energy at which K 3p holds most of the states is −11.15 eV, and the next band begins 2.10 eV above that.", "The rest of the states lies in shells that aren't named, such as most elements' outer s, or in no orbital, as between the atoms. At the conduction-band bottom it is so large that the named shells are a poor description. Most metals' empty p shells aren't projected on, so their neighbours' counts and shares take in part of that weight."]}, "run_times": {"this_property": ["Our DFT code, r²SCAN single point with density of states (20 atoms, 108 k-points, 864-point k-mesh for the density of states): 51 s on 16 vCPUs (AMD EPYC)."]}}